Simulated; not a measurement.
{"formula": "GaAlP2", "space_group": "R3m", "property": "core-level shift in X-ray photoemission", "of": {"line": "Ga 2p", "reference": "gallium, in space group 64"}, "method": {"name": "r²SCAN without spin–orbit coupling, with a core electron taken out of one atom in a supercell of 64 atoms, and the valence electrons relaxed (ΔSCF). Our own script subtracts the reference crystal's result", "program": "VASP 6.6.1, with our DFT code and pydefect 0.10.1 for a charged supercell's images", "known_error": "In our tests on 31 lines of mostly covalent crystals with a gap and no oxygen or halogen, it missed the measured shifts by 0.3 eV on average, usually too high, and by about 0.9 in diamond, AlN and ZnS, while in ionic oxides most shifts were about 1 eV too high."}, "notes": ["The hole leaves the supercell charged. The screening part includes a correction of +0.22 eV for its periodic images, with the electrons' permittivity of 8.3 to 8.4 that our DFT code gives in r²SCAN.", "Counted from the valence band's top, as the known error's measurements of such crystals are too, a shift tells as much of that top as of the atom's charge. Counted from the Fermi level, as most spectra are, the line would lie higher by up to that top's real distance from the conduction band. The top is r²SCAN's, whose error differs between kinds of state, so a small shift between two crystals with unlike tops may be the functional's.", "A positive shift is a higher binding energy than the reference's. The initial-state part is from the level's depth in the ground state, and the screening part is positive where the hole is screened less well than in the reference. Satellites, vibrations and surfaces are left out.", "The level's depth is from the crystal's own cell, and the screening part from two runs of the supercell with the same settings, with the hole and without. There the hole's atom is a species of its own, and the others may have softer PAW files.", "The reference was calculated at its measured structure.", "The remaining notes are on the crystal's structure and ground state.", "The gap in r²SCAN is typically 20 to 30% too narrow, by our tests."], "structure": {"cell": {"a": 3.866, "c": 18.936}, "sites": [["Ga", "3a", 0, 0, 0], ["Al", "3a", 0, 0, 0.4997], ["P", "3a", 0, 0, 0.125], ["P", "3a", 0, 0, 0.6249]], "relaxed_in": "r²SCAN", "starting_structure": "a guess, made by putting other elements into another crystal's structure, and relaxing or resizing it with learned potentials"}, "values": {"binding_energy_from_the_valence_band_top_eV": 1116.3, "binding_energy_shift_eV": -0.1, "initial_state_part_eV": -0.81, "screening_part_eV": 0.71, "counted_from": "the valence band's top", "reference_counted_from": "the Fermi level"}, "ground_state": {"method": "r²SCAN", "program": "our DFT code", "energy_above_hull_meV_per_atom": 3, "magnetic_order": "none"}, "run_times": {"this_property": ["Our DFT code, r²SCAN DFPT permittivity and Born charges with their ground state (4 atoms, 256 k-points, further k-points of its own for the field's response): 28 s on 4 vCPUs (AMD EPYC).", "pydefect, image-charge correction: 2 s on 4 vCPUs (AMD EPYC).", "Its runs, timed or not, include those on its reference."]}}